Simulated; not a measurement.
{"formula": "IrPdSi2", "space_group": "Pmc2_1", "property": "optical response and colour of a metal", "method": {"name": "r²SCAN", "program": "dft", "known_error": "In our tests on 21 metals, its reflectance near 633 nm missed the measured one by 4 percentage points in the median, but by 19 to 28 in copper, TiN and AuAl₂, and in an earlier test by 38 in VN."}, "notes": ["The spectrum is that of independent particles, without local fields or spin–orbit coupling. The free electrons' damping isn't calculated, but taken as 0.1 eV. The transitions between bands are smeared by 0.1 eV, and their lifetimes, which would smooth peaks and dips, are left out.", "A reflectance is a flat surface's at normal incidence, and the colour is that of its mirror reflection in daylight. They and ε are means over polarisations. The film is free-standing and has that mean ε, and the sunlight is AM1.5G. The sphere is far smaller than the wavelength, and a value for a range is a mean over photon energy. The dip is the lowest clear local minimum from 390 to 750 nm, and its place is only rough.", "The lowest plasmon is taken as the first energy at which ε₁ rises through zero with an ε₂ under 2, or under 5 if that zero is sharp. The strongest peak of energy loss can lie far higher. Over 8 eV ε₁ often grazes zero, so the plasmon can be many eV wide, and another zero could have counted. Its energy hasn't been tested against measurement."], "values": {"unscreened_plasma_energy_of_free_electrons_eV": 3.82, "least_unscreened_plasma_energy_over_polarisations_eV": 2.42, "polarisation_of_plasmon_and_onset": "along a", "lowest_plasmon_eV": 20.34, "interband_onset_eV": null, "reflectance_percent": {"450 nm": 47, "550 nm": 41, "633 nm": 45, "650 nm": 46}, "permittivity_at_633_nm": {"ε1": 8.6, "ε2": 17}, "dip_in_reflectance": {"wavelength_nm": 540, "reflectance_percent": 41}, "interband_ε2": {"0.5 eV": 13, "0.75 eV": 20, "1 eV": 11, "1.25 eV": 10, "1.5 eV": 15, "2 eV": 16, "3 eV": 17, "5 eV": 10}, "colour_CIELAB": {"L*": 71, "a*": 4, "b*": -5, "C*": 6}, "sunlight_absorbed_by_an_opaque_piece_percent": 54, "daylight_through_a_10_nm_film_percent": 30, "width_of_hyperbolic_range_eV": 0.0, "absorption_of_a_small_sphere_in_water_um2_per_um3": {"400 to 700 nm": 9.7, "700 to 1350 nm": 5.3}, "mean_interband_ε2_from_800_to_2500_nm": 14}, "structure": {"cell": {"a": 3.476, "b": 6.106, "c": 5.468}, "sites": [["Ir", "2a", 0, 0.0511, 0], ["Pd", "2b", 0.5, 0.4475, -0.0009], ["Si", "2a", 0, 0.3164, 0.3233], ["Si", "2b", 0.5, 0.1648, 0.6825]], "relaxed_in": "r²SCAN", "starting_structure": "a calculated one from the Open Quantum Materials Database"}, "ground_state": {"method": "r²SCAN", "program": "dft", "energy_above_hull_meV_per_atom": 21, "magnetic_order": "none"}, "notes_on_the_results": {"notes": ["The free electrons' plasma energy is 3.82 eV (5.1 along a, 2.4 along b and 3.4 along c). The plasmon is given for light polarised along a, where the crystal conducts best. That polarisation's ε₁ first rises through zero at 1.12 eV, but with an ε₂ of 8.3 that is too damped to count as a plasmon. The lowest zero that is sharp, or has little loss, is the plasmon at 20.34 eV.", "Up to 8 eV, the mean ε₂ of the transitions between bands has local peaks of 20 at 0.7 eV, 18 at 1.8 eV and 18 at 2.8 eV. For light polarised along a, the ε₂ of the transitions between bands is already over 1 at 0.3 eV, the lowest energy that is looked at, so no onset is given. A clear window, in which it stays under 1 just above the plasmon, is looked for only where the plasmon lies under 5 eV.", "At 633 nm, depending on the polarisation, it reflects 49% along a, 47% along b and 40% along c, a contrast of 9 points.", "Between 0.5 and 5 eV, a small sphere of it in water absorbs with its most prominent peak at 1.08 eV, where its cross-section for each volume is 7.3 μm² per μm³ and ε is −2.6 + 8.5i for the polarisation that absorbs most. By 5 eV that cross-section has risen further, to 43. The sphere's plasmon needs ε₁ near −3.5 and a small ε₂.", "From 6.25 eV to 7.64 eV, ε₁ is negative for one polarisation and positive for another, and that is the widest of several such stretches. But to count as hyperbolic it has to be larger in size than ε₂ in both, and no such range is 0.05 eV wide. Within that stretch it comes nearest at 7.28 eV, where ε is 0.46 + 7.4i along a, −1.2 + 8.8i along b and 0.00 + 8.6i along c."]}, "run_times": {"this_property": ["r²SCAN single point with independent-particle optics (8 atoms, 540 k-points, 270-point k-mesh for the optics, 101 bands, k·p interpolation between the k-points): 73 s on 4 vCPUs (AMD EPYC)."]}}